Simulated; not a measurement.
{"material": "amorphous SiO₂/largely crystalline HfO₂ with an oxide layer of 75% U and 25% Te", "family": "dipole layers between amorphous silica and largely crystalline hafnia", "design": {"dopant": "Te", "codopant": "U", "share": 75}, "added_cations_1e14_per_cm2": {"Te": 1.81, "U": 5.44}, "method": "Learned potentials made this structure. NEP89 quenched the two films, and PET-MAD relaxed them, and then, with every mass set to 25 u, melted the middle of the stack at 5000 K, held it at 3200 K for 4.5 ps, cooled it to 1400 K in 9 ps and then to 100 K, and relaxed it. r²SCAN at 500 eV (PAW, Γ point, dipole correction) then relaxed it for up to 12 steps, towards 0.12 eV/Å. Atoms tagged 0 stayed where the potentials put them, and those tagged 2 moved as one body. The undoped stacks' and crystalline oxides' values were calculated beforehand in the DFT code, with the same PAW files. A threshold shift is the vacuum step of a blank, which is the same stack with a layer of HfO₂, less this stack's.", "check_against_measurements": "This method missed its check: for six elements, differences between mean shifts were 0.32 V off, where 0.25 was allowed and predicting no change gives 0.44. That supports a large change's direction, and not its size. The other quantities are unchecked. No measured shift was compared for Te. No measured shift was compared for U.", "limits": "There is no silicon channel, gate metal or fixed charge, and the layer was put at the interface by hand. The potentials have no explicit long-range electrostatics. PET-MAD's energies favour large dipoles more than r²SCAN's do, so it probably exaggerates differences between layers. The slab's free faces can set its gap. The melt's height is fixed by an assumed volume for each oxide, which the added thickness mostly repeats.", "note": "This is one small glass. Its step scatters from glass to glass by 0.6 to 1.2 V, depending on the layer, so only the mean of many is a prediction. A state's shares are as the DFT code divides it among the atoms, and another division would give other shares.", "zero_of_the_shifts": "The blank only adds HfO₂ to HfO₂, which should shift nothing, yet its vacuum step lies 0.26 ± 0.05 V from that of the stack with no layer, for an unknown cause. So the zero of these shifts is unsure by about that much, and those from the blank were mostly more negative than the measured ones.", "threshold_shift_of_all_cells_V": {"mean": -0.305, "standard_error": 0.071, "cells": 121, "mean_from_the_stack_with_no_layer": -0.029}, "r2SCAN": {"vacuum_step_hafnia_less_silica_eV": -0.251, "slab_gap_eV": 0.59, "highest_filled_state_shares": {"O": 0.73, "Si": 0.0, "Hf": 0.04, "U": 0.01, "Te": 0.21}, "lowest_empty_state_shares": {"O": 0.08, "Si": 0.0, "Hf": 0.0, "U": 0.92, "Te": 0.0}, "threshold_shift_V": -1.677, "largest_force_left_eV_per_angstrom": 0.095, "dopants": {"Te": {"effective_coordination_number": 3.78, "oxygen_bond_angstrom": 1.954, "share_of_its_oxygens_on_Si": 0.0, "share_of_its_oxygens_on_Hf": 0.88}, "U": {"effective_coordination_number": 4.04, "oxygen_bond_angstrom": 1.977, "share_of_its_oxygens_on_Si": 0.23, "share_of_its_oxygens_on_Hf": 0.46}}, "Si_O_Si_bridges": 44, "oxygens_on_one_Si": 8, "O_O_bonds": 0}, "structure_from_the_learned_potentials": {"cell_angstrom": [10.5, 10.5, 30.0], "elements": "O O O O Si O O Si Si Si O O Si O O O O Si Si O O O O O Si Si O Si O O O O O Si Si Si O Si Si Si Si O O O O O O Si O O O O O O O O O O Si Si Si O O Si O O Si O O O Si O O O O O Hf O O Hf O O O O Hf O O O O O O O Hf O Hf O Hf O O Hf O O Hf Hf Hf Hf O Hf Hf O O Hf O O Hf O O O O O O Hf Hf O Hf O O O O O Hf Hf Hf O O Hf O Hf O O Hf O O O U O O O O O U U O O O O Te O O O O Te O U O O U O O U O O O O", "tags": "101101000001100010010001011001010111111110001101100101011110111010010001211112222122122111112211122211121112211212122121211121121212222212211222111111111111111111111111111111", "positions_angstrom": [[2.498, 6.713, 9.967], [8.428, 9.501, 7.159], [1.184, 2.672, 9.386], [3.626, 7.621, 17.518], [6.46, 1.243, 5.683], [6.986, 6.584, 11.42], [7.334, 5.438, 5.4], [0.918, 10.482, 6.197], [5.293, 10.36, 7.928], [8.407, 6.592, 5.858], [3.147, 2.494, 5.766], [8.941, 5.196, 12.324], [6.461, 7.944, 10.668], [2.041, 4.934, 5.736], [6.105, 4.55, 7.65], [6.341, 0.931, 7.275], [5.192, 10.426, 9.519], [0.314, 2.493, 8.01], [7.405, 8.448, 7.855], [1.904, 10.144, 9.794], [0.814, 1.424, 6.92], [8.409, 8.034, 5.028], [5.873, 8.886, 7.466], [4.658, 5.128, 9.9], [0.693, 5.272, 6.604], [5.299, 10.475, 11.139], [5.713, 1.481, 11.623], [3.574, 0.929, 5.811], [9.287, 2.164, 8.403], [5.339, 2.732, 9.365], [3.861, 0.274, 7.287], [3.815, 10.218, 11.705], [2.281, 0.068, 5.299], [0.625, 9.523, 9.0], [10.311, 5.466, 16.725], [0.025, 5.368, 11.844], [6.333, 4.676, 13.049], [1.008, 6.617, 9.369], [9.092, 1.273, 9.734], [7.376, 5.031, 11.869], [2.28, 0.019, 11.328], [7.872, 6.982, 7.35], [10.147, 10.115, 5.249], [5.003, 0.852, 5.013], [6.297, 9.271, 11.616], [0.304, 8.049, 9.508], [0.218, 3.897, 7.269], [6.457, 2.383, 10.485], [1.891, 1.555, 11.636], [9.927, 5.966, 5.833], [1.153, 6.205, 7.832], [4.952, 7.639, 10.151], [7.592, 0.254, 5.023], [0.384, 9.102, 18.93], [3.555, 4.084, 7.777], [7.522, 1.265, 9.978], [3.851, 6.186, 12.129], [7.228, 3.776, 10.843], [0.816, 2.583, 10.996], [6.264, 4.364, 6.018], [3.956, 6.42, 10.556], [9.813, 10.364, 9.436], [0.05, 5.651, 10.237], [4.898, 4.13, 8.69], [9.815, 1.965, 11.011], [6.743, 2.852, 5.568], [3.355, 4.049, 6.151], [0.82, 3.934, 11.893], [0.94, 9.397, 7.401], [4.732, 4.597, 5.463], [8.635, 9.6, 5.55], [7.464, 8.357, 9.472], [4.441, 9.42, 23.172], [0.63, 0.746, 20.823], [9.389, 1.054, 13.743], [5.681, 0.717, 21.202], [9.608, 4.091, 19.511], [7.21, 0.674, 24.931], [1.912, 9.418, 22.965], [0.67, 2.421, 24.554], [7.21, 7.676, 24.943], [5.625, 9.29, 19.334], [7.21, 4.169, 24.938], [4.766, 4.174, 24.98], [4.251, 7.68, 19.664], [4.766, 7.668, 24.982], [4.445, 2.423, 23.166], [8.299, 7.67, 21.257], [8.193, 0.565, 21.405], [8.345, 4.237, 21.314], [3.063, 4.324, 21.335], [2.971, 5.987, 19.406], [5.915, 2.421, 24.56], [9.688, 9.42, 23.174], [3.259, 5.76, 16.698], [5.916, 3.979, 20.646], [7.232, 2.258, 20.758], [4.768, 0.673, 24.982], [7.161, 5.929, 22.982], [5.913, 9.42, 24.563], [0.476, 7.776, 21.075], [3.524, 2.455, 19.723], [6.891, 10.253, 17.649], [0.665, 5.921, 24.556], [1.727, 2.37, 20.837], [1.582, 9.514, 20.797], [8.193, 5.921, 19.289], [3.327, 7.671, 23.451], [5.909, 5.922, 24.563], [1.36, 5.263, 16.989], [0.562, 4.106, 20.988], [8.574, 7.672, 23.465], [0.218, 6.049, 19.32], [7.16, 9.422, 22.978], [6.897, 5.852, 20.877], [4.444, 5.923, 23.163], [10.022, 4.175, 24.985], [5.1, 10.093, 16.83], [1.963, 7.674, 24.929], [3.037, 7.672, 21.326], [9.69, 5.924, 23.17], [1.608, 5.96, 20.907], [6.988, 9.367, 20.925], [3.082, 0.557, 21.311], [3.33, 4.172, 23.448], [8.187, 9.351, 19.24], [6.316, 1.346, 18.888], [1.916, 2.423, 22.965], [5.555, 6.026, 19.145], [1.963, 4.168, 24.922], [4.224, 4.353, 19.57], [3.332, 0.671, 23.449], [8.578, 4.173, 23.463], [10.023, 0.672, 24.983], [9.692, 2.425, 23.171], [0.668, 9.418, 24.555], [6.959, 7.796, 17.414], [8.58, 0.672, 23.46], [1.963, 0.669, 24.919], [4.287, 7.875, 14.004], [3.276, 9.57, 17.088], [1.914, 5.927, 22.97], [10.021, 7.669, 24.987], [7.165, 2.427, 22.976], [9.071, 0.097, 15.22], [0.009, 8.678, 14.569], [6.787, 4.199, 17.22], [0.554, 6.61, 12.74], [9.483, 4.316, 17.448], [2.942, 9.279, 19.273], [6.96, 5.959, 17.276], [1.978, 8.205, 13.846], [3.926, 4.182, 17.62], [8.756, 9.434, 16.654], [2.064, 6.973, 15.21], [5.763, 7.576, 21.138], [1.343, 2.318, 17.088], [10.389, 1.281, 16.538], [8.618, 2.459, 19.42], [10.091, 5.48, 15.056], [9.526, 6.89, 17.002], [4.49, 0.692, 19.697], [0.879, 2.844, 18.872], [5.051, 6.095, 13.946], [5.226, 6.252, 16.061], [2.404, 0.858, 17.6], [9.102, 7.117, 14.486], [8.068, 8.591, 13.993], [3.638, 4.99, 14.72], [9.588, 7.763, 19.297], [1.511, 9.495, 12.338], [7.449, 6.152, 14.938], [2.516, 9.603, 15.229], [7.443, 0.936, 16.113]]}, "structure_after_r2SCAN": {"cell_angstrom": [10.5, 10.5, 30.0], "elements": "O O O O Si O O Si Si Si O O Si O O O O Si Si O O O O O Si Si O Si O O O O O Si Si Si O Si Si Si Si O O O O O O Si O O O O O O O O O O Si Si Si O O Si O O Si O O O Si O O O O O Hf O O Hf O O O O Hf O O O O O O O Hf O Hf O Hf O O Hf O O Hf Hf Hf Hf O Hf Hf O O Hf O O Hf O O O O O O Hf Hf O Hf O O O O O Hf Hf Hf O O Hf O Hf O O Hf O O O U O O O O O U U O O O O Te O O O O Te O U O O U O O U O O O O", "tags": "101101000001100010010001011001010111111110001101100101011110111010010001211112222122122111112211122211121112211212122121211121121212222212211222111111111111111111111111111111", "positions_angstrom": [[2.473, 6.691, 9.999], [8.428, 9.501, 7.159], [1.178, 2.562, 9.404], [3.578, 6.664, 17.432], [6.46, 1.243, 5.683], [6.956, 6.467, 11.352], [7.334, 5.438, 5.4], [0.918, 10.482, 6.197], [5.293, 10.36, 7.928], [8.407, 6.592, 5.858], [3.147, 2.494, 5.766], [8.923, 5.046, 12.233], [6.458, 7.875, 10.651], [2.041, 4.934, 5.736], [6.105, 4.55, 7.65], [6.341, 0.931, 7.275], [5.161, 10.388, 9.517], [0.314, 2.493, 8.01], [7.405, 8.448, 7.855], [1.899, 9.97, 9.847], [0.814, 1.424, 6.92], [8.409, 8.034, 5.028], [5.873, 8.886, 7.466], [4.601, 5.067, 9.959], [0.693, 5.272, 6.604], [5.285, 10.412, 11.136], [5.731, 1.425, 11.578], [3.574, 0.929, 5.811], [9.287, 2.164, 8.403], [5.298, 2.692, 9.316], [3.861, 0.274, 7.287], [3.818, 10.139, 11.733], [2.281, 0.068, 5.299], [0.612, 9.449, 9.0], [10.269, 4.714, 16.607], [0.01, 5.169, 11.791], [6.337, 4.423, 12.873], [0.995, 6.568, 9.378], [9.068, 1.215, 9.687], [7.377, 4.91, 11.731], [2.252, -0.191, 11.396], [7.872, 6.982, 7.35], [10.147, 10.115, 5.249], [5.003, 0.852, 5.013], [6.276, 9.194, 11.607], [0.235, 7.973, 9.488], [0.218, 3.897, 7.269], [6.443, 2.302, 10.394], [1.778, 1.328, 11.691], [9.927, 5.966, 5.833], [1.153, 6.205, 7.832], [4.958, 7.577, 10.104], [7.592, 0.254, 5.023], [0.36, 8.212, 18.968], [3.555, 4.084, 7.777], [7.491, 1.172, 9.877], [3.818, 6.358, 12.194], [7.255, 3.7, 10.657], [0.784, 2.401, 11.004], [6.264, 4.364, 6.018], [3.938, 6.409, 10.588], [9.815, 10.323, 9.393], [0.077, 5.531, 10.207], [4.898, 4.13, 8.69], [9.753, 1.865, 11.005], [6.743, 2.852, 5.568], [3.355, 4.049, 6.151], [0.816, 3.762, 11.88], [0.94, 9.397, 7.401], [4.732, 4.597, 5.463], [8.635, 9.6, 5.55], [7.468, 8.328, 9.471], [4.427, 8.469, 23.169], [0.646, -0.179, 20.801], [9.343, 0.745, 13.884], [5.667, -0.211, 21.224], [9.599, 3.203, 19.461], [7.196, -0.277, 24.928], [1.898, 8.467, 22.962], [0.656, 1.469, 24.551], [7.196, 6.725, 24.94], [5.63, 8.348, 19.355], [7.196, 3.218, 24.935], [4.752, 3.223, 24.977], [4.261, 6.734, 19.679], [4.752, 6.717, 24.98], [4.431, 1.471, 23.164], [8.293, 6.741, 21.23], [8.193, -0.377, 21.377], [8.333, 3.299, 21.291], [3.054, 3.38, 21.302], [2.977, 5.06, 19.414], [5.901, 1.47, 24.557], [9.674, 8.469, 23.172], [3.251, 4.862, 16.548], [5.9, 3.035, 20.591], [7.263, 1.329, 20.741], [4.754, -0.278, 24.98], [7.147, 4.978, 22.979], [5.899, 8.469, 24.56], [0.458, 6.853, 21.074], [3.527, 1.526, 19.701], [6.873, 9.27, 17.68], [0.651, 4.97, 24.553], [1.714, 1.452, 20.834], [1.612, 8.593, 20.795], [8.199, 4.982, 19.292], [3.313, 6.719, 23.448], [5.895, 4.97, 24.56], [1.329, 4.465, 16.732], [0.539, 3.166, 20.969], [8.56, 6.721, 23.462], [0.246, 5.132, 19.317], [7.146, 8.471, 22.975], [6.879, 4.886, 20.882], [4.43, 4.972, 23.16], [10.008, 3.223, 24.982], [5.068, 9.157, 16.897], [1.949, 6.723, 24.926], [3.026, 6.746, 21.319], [9.676, 4.973, 23.167], [1.62, 5.0, 20.908], [6.988, 8.455, 20.929], [3.089, -0.385, 21.287], [3.316, 3.221, 23.445], [8.197, 8.443, 19.222], [6.342, 0.389, 18.935], [1.902, 1.472, 22.962], [5.552, 5.09, 19.11], [1.949, 3.216, 24.92], [4.207, 3.424, 19.508], [3.318, -0.28, 23.446], [8.564, 3.222, 23.46], [10.009, -0.279, 24.98], [9.678, 1.473, 23.168], [0.654, 8.467, 24.552], [6.937, 6.89, 17.504], [8.566, -0.279, 23.457], [1.949, -0.282, 24.916], [4.576, 7.438, 14.428], [3.255, 8.626, 17.104], [1.9, 4.976, 22.967], [10.007, 6.718, 24.984], [7.151, 1.475, 22.974], [8.893, -0.406, 15.182], [0.105, 8.185, 14.687], [6.756, 3.317, 17.228], [0.567, 6.354, 12.739], [9.443, 3.573, 17.363], [2.934, 8.292, 19.233], [6.999, 5.063, 17.301], [2.041, 7.748, 13.769], [3.819, 3.306, 17.541], [8.507, 8.565, 16.336], [2.128, 6.428, 15.045], [5.748, 6.608, 21.145], [1.36, 1.376, 17.077], [10.336, 0.417, 16.596], [8.622, 1.572, 19.361], [9.939, 4.896, 14.983], [9.586, 6.166, 17.03], [4.507, -0.215, 19.707], [0.889, 1.976, 18.813], [5.132, 5.715, 13.98], [5.278, 5.297, 16.042], [2.302, -0.121, 17.634], [9.133, 6.742, 14.593], [8.25, 8.187, 13.742], [3.676, 4.471, 14.466], [9.606, 6.854, 19.374], [1.567, 9.207, 12.391], [7.382, 5.891, 14.852], [2.586, 9.026, 15.174], [7.367, 0.22, 16.291]]}, "run_times": ["melt and quench of 2 cells with the learned potential PET-MAD, 64 runs (174 atoms): 2,227 to 6,177 s each on 4 vCPUs (AMD EPYC, Intel Xeon).", "r²SCAN relaxation, 127 runs (174 atoms): 573 to 6,241 s each on 16 vCPUs (AMD EPYC, Intel Xeon).", "HSE06 single point, 4 runs (174 atoms): 844 to 1,177 s each on 16 vCPUs (AMD EPYC)."]}